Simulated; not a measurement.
{"formula": "ZrS2Br12", "space_group": "R-3m", "property": "relaxed structure and formation energy", "method": {"name": "r²SCAN+rVV10", "program": "dft", "known_error": "On crystals of molecules or chains in our tests, it missed measured formation enthalpies by 0.07 eV per atom and volumes by 3% on average. Its competing phases and elements may have used any of our builds. Put on one zero, their energies agreed within 0.13 meV per atom in nine of ten, but about one magnetic run in fifty ended in another state."}, "notes": ["The hull is built from a list of measured and predicted phases of these elements, in the same method. Most of those were relaxed by a learned potential and then loosely by DFT, which in a few left the potential's cell as it was.", "In our tests the cohesive energies of 22 transition metals missed by 0.4 eV per atom on average, and a compound carries its elements' errors in proportion.", "The cohesive energy is relative to free atoms, and not to free molecules.", "A label such as Br1 counts that element's sites, in the structure's order.", "Our list of phases has no other structure of this formula, so none was compared."], "caution": "Some of these results are doubtful; see the notes after them.", "structure": {"cell": {"a": 11.711, "c": 13.997}, "sites": [["Zr", "3a", 0, 0, 0], ["S", "6c", 0, 0, 0.2913], ["Br", "18h", 0.0997, 0.9003, 0.6416], ["Br", "18h", 0.1038, 0.8962, 0.1132]], "relaxed_in": "r²SCAN+rVV10", "before_relaxation": {"source": "a calculated one, made by putting other elements into a structure from the Materials Project or the Crystallography Open Database and relaxing it with the learned potential PET-OMat", "space_group": "R-3m", "cell": {"a": 11.609, "c": 17.965}, "sites": [["Zr", "3a", 0, 0, 0], ["S", "6c", 0, 0, 0.2906], ["Br", "18h", 0.102, 0.898, 0.6558], ["Br", "18h", 0.1054, 0.8946, 0.0879]]}}, "values": {"formation_energy_eV_per_atom": -0.536, "energy_above_hull_meV_per_atom": 22, "cohesive_energy_eV_per_atom": 2.53, "band_gap_eV": 1.91, "gap_is_direct": false, "least_direct_gap_eV": 2.09, "density_g_per_cm3": 3.34, "volume_Å3_per_atom": 36.95, "magnetic_order": "none", "dimensions_of_bonding": 0, "is_polar": false, "nearest_neighbours_Å": {"S–Br": 2.23, "Zr–Br": 2.64}, "neighbours": {"Zr": "6 Br at 2.64 Å [ZrBr₆ octahedron]", "S": "3 Br at 2.23 Å", "Br1": "1 S at 2.23 Å and 1 Br at 2.91 Å (S–Br–Br 180°)", "Br2": "1 Zr at 2.64 Å and 1 Br at 2.91 Å (Zr–Br–Br 118°)"}, "lowest_mixture_of_other_formulas": [{"formula": "SBr4", "space_group": "Ama2", "share_of_atoms": 0.667, "formation_energy_eV_per_atom": -0.045, "structure_is_by_analogy": true}, {"formula": "ZrBr4", "space_group": "P2/c", "share_of_atoms": 0.333, "formation_energy_eV_per_atom": -1.582, "structure_is_by_analogy": true}], "energy_above_that_mixture_meV_per_atom": 22}, "notes_on_the_results": {"notes": ["DFT reaches this structure both by itself and after a learned potential has taken the relaxation's first steps. No distortion of lower symmetry was looked for, except any that an order of spins or orbitals brings, so the crystal may be unstable against one.", "The crystal's relaxation moved far from the starting structure.", "The strongest bonds, judged by their lengths, form separate ZrBr₆ and SBr₃ groups, and the shortest contact between those is Br–Br at 2.91 Å.", "The formation energy is relative to ω-Zr (lower in r²SCAN+rVV10 than its usual form), orthorhombic S₈ and solid Br₂.", "No moments survive from a start with parallel spins.", "The band gap is indirect, from Γ to the zone-boundary point k = (0, 1, 0.5). The least direct gap lies at the zone-boundary point k = (0, 1, 0.5). Here k is in the reciprocal axes of the conventional cell.", "In our tests on crystals of molecules, so narrow a gap in r²SCAN+rVV10 was typically 25 to 40% narrower than HSE06's."]}, "run_times": {"relaxation_and_ground_state": ["The learned potential PET-MAD, first guess at the structure, which DFT may not use (15 atoms): 6 s on 4 vCPUs (AMD EPYC).", "r²SCAN+rVV10 single point, 2 runs (15 atoms, 3×3×3 k-mesh, spin-polarised): 24 to 28 s each on 4 vCPUs (Intel Xeon).", "r²SCAN+rVV10 relaxation, 5 runs (15 atoms): from 8 s (3×3×3 k-mesh, 2 steps) to 26 s (3×3×3 k-mesh, 11 steps) on 16 vCPUs (Intel Xeon), summing to 77 s.", "r²SCAN+rVV10 single point with band energies, 2 runs (15 atoms, 3×3×3 k-mesh): 9 s (bands at 19 k-points) and 16 s (bands at 28 k-points) on 16 vCPUs (Intel Xeon).", "Together these used 31 vCPU-minutes."]}}